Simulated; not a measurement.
{"formula": "SrLaNi10", "space_group": "Pmmm", "property": "plasma frequency and Fermi velocity", "method": {"name": "r²SCAN", "program": "The DFT code and BoltzTraP2 26.3.1", "known_error": "In our tests on 28 metals, its plasma frequencies missed the measured ones by 13% in the median and were mostly too high, most of all in the magnets Fe and FeSn, at 1.7 and 2.6 times the measured."}, "notes": ["BoltzTraP2 interpolated the bands from 1380 irreducible k-points. The sums over the Fermi surface are at 300 K, without spin–orbit coupling. The plasma frequency is Drude's, unscreened. All electrons are taken to have one mean free path λ, which isn't calculated. Correlations that make electrons heavier are left out.", "These are the figures of the magnetic order that is given, and can change much with that order.", "The remaining notes are on the crystal's structure and ground state.", "r²SCAN can give a metal moments that are too large, or that the real one lacks, and can choose the wrong order."], "structure": {"cell": {"a": 3.917, "b": 4.989, "c": 8.633}, "sites": [["Sr", "1a", 0, 0, 0], ["La", "1g", 0, 0.5, 0.5], ["Ni", "1d", 0.5, 0, 0.5], ["Ni", "1f", 0.5, 0.5, 0], ["Ni", "2q", 0, 0, 0.3365], ["Ni", "2r", 0, 0.5, 0.1702], ["Ni", "4v", 0.5, 0.2512, 0.252]], "relaxed_in": "r²SCAN", "starting_structure": "a calculated one from the Alexandria database"}, "values": {"plasma_frequency_eV": 3.74, "rms_fermi_velocity_1e5_m_per_s": 3.27, "resistivity_times_mean_free_path_1e-16_ohm_m2": 13.6, "lowest_plasma_frequency_eV": 3.46, "highest_plasma_frequency_eV": 4.1, "resistivity_times_mean_free_path_along_best_axis_1e-16_ohm_m2": 11.1, "resistivity_times_mean_free_path_along_worst_axis_1e-16_ohm_m2": 16.1, "spin_polarisation_of_current_percent": 18}, "ground_state": {"method": "r²SCAN", "program": "dft", "energy_above_hull_meV_per_atom": 20, "magnetic_order": "ferromagnetic"}, "notes_on_the_results": {"notes": ["The plasma frequency is 4.10 eV along a, 3.64 along b and 3.46 along c, with a root mean square of 3.74.", "The resistivity times λ is 11.1 × 10⁻¹⁶ Ω m² along a, 14.6 along b and 16.1 along c, with a harmonic mean of 13.6.", "The mean plasma frequency is 2.87 eV for the majority spin and 2.40 eV for the minority spin, which add in squares. In these sums the two spins have 0.14 and 0.56 states per eV and atom, with root-mean-square velocities of 5.66 and 2.34 × 10⁵ m/s. With one relaxation time, the current's spin polarisation is 18%, in favour of the majority spin."]}, "run_times": {"this_property": ["r²SCAN single point with band energies, 11 runs (12 atoms, 504 k-points, spin-polarised): from 27 s (bands at 90 k-points) to 52 s (bands at 320 k-points) on 16 vCPUs (AMD EPYC), summing to 7.3 min.", "BoltzTraP2, band interpolation and Boltzmann transport, 4 runs (12 atoms, 22 bands): from 8 s (90 irreducible k-points) to 28 s (1,380 irreducible k-points) on 4 vCPUs (AMD EPYC), summing to 56 s.", "Together these used 2.0 vCPU-hours."]}}